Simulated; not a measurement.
{"formula": "RhSbP", "space_group": "P2_1/c", "property": "surface energy and band edges", "of": {"face": "(0 0 1)", "termination": "Sb, with P at 0.19 Å beneath it as cut"}, "method": {"name": "r²SCAN on a slab, with HSE06 for the band edges that are marked so", "program": "dft", "known_error": "In our tests on ten faces, ionisation energies were on average 0.4 eV off in HSE06 and 0.8 in r²SCAN, and up to 1.1 and 1.7 too low (MgO), and seven faces' affinities 0.3 and 0.4 eV off on average, and up to 0.9 and 1.2; the surface energy is untested."}, "notes": ["The band edges given are the crystal's own.", "The surface stress is rough: in our test on one face of a metal, it went from 0.8 to 1.9 N/m with the mesh and the thickness.", "The cut breaks 5.2 Rh–P (2.36 Å), 5.2 Rh–Sb (2.66 Å) and 2.6 Rh–Rh (2.81 Å) bonds per nm², besides 5.2 Sb–P (3.29 Å) contacts, for the two new faces together.", "The slab is bare and stoichiometric. A learned potential (PET-OMat) chose its cut and starting positions, from which r²SCAN relaxed it, with its middle held. A reconstruction may have been missed.", "The values leave out spin–orbit coupling."], "caution": "Some of these results are doubtful; see the notes after them.", "values": {"surface_energy_J_per_m2": 1.19, "ionisation_energy_eV": 4.92, "electron_affinity_eV": 4.38, "ionisation_energy_hse06_eV": 4.99, "electron_affinity_hse06_eV": 4.26, "work_function_eV": 4.8, "gap_at_face_eV": 0.0, "tensile_surface_stress_averaged_over_directions_N_per_m": 0.4, "outer_atoms_move_out_from_slab_middle_A": {"Sb": -0.06}}, "structure": {"cell": {"a": 6.239, "b": 6.199, "c": 6.256, "beta": 113.52}, "sites": [["Rh", "4e", 0.2058, 0.0158, 0.2032], ["Sb", "4e", 0.3421, 0.6237, 0.1402], ["P", "4e", 0.1488, 0.1364, 0.8273]], "relaxed_in": "r²SCAN", "starting_structure": "a calculated one from the Alexandria database", "slab": {"atoms": 36, "thickness_A": 17.2, "surface_cell": {"a": 6.2, "b": 6.24, "gamma": 90.0}}}, "ground_state": {"method": "r²SCAN", "program": "dft", "energy_above_hull_meV_per_atom": 0, "magnetic_order": "none"}, "notes_on_the_results": {"notes": ["The face has states of its own at the Fermi level. Moments or a larger reconstruction could open a gap and lower the energy.", "The band edges in HSE06 rest on its gap for the crystal, of 0.73 eV. In our tests on eight semiconductors of Ru or Ir, HSE06's gaps were 0.3 eV wider than measured on average, and r²SCAN's were the nearer in six.", "HSE06 was run on a mesh that is coarse for a slab with no gap, so its band edges are less sure.", "The remaining notes are on the crystal's structure and ground state.", "Without spin–orbit coupling, a narrow gap in r²SCAN of a compound of Sb, Te, Hg or Tl can be too wide as well as too narrow."]}, "run_times": {"this_property": ["The learned potential PET-OMat, first guess at the structure, which DFT may not use (12 atoms): 9 s on 4 vCPUs (Intel Xeon).", "The learned potential PET-OMat, screening and relaxations of candidate slabs, 3 runs (at most 128 atoms): from 40 s (1 face) to 3.9 min (14 faces) on 16 vCPUs (Intel Xeon), summing to 5.6 min.", "r²SCAN relaxation in a fixed cell, 8 runs (cell with vacuum): from 22 s (24 atoms, 16 k-points, 6 steps) to 93 s (36 atoms, 36 k-points, 6 steps) on 16 vCPUs (Intel Xeon), summing to 5.7 min.", "r²SCAN single point, 9 runs: from 17 s (24 atoms, 25 k-points, cell with vacuum) to 68 s (36 atoms, 81 k-points, cell with vacuum) on 16 vCPUs (Intel Xeon), summing to 5.3 min.", "r²SCAN single point, 3 runs: from 20 s (12 atoms, 150 k-points) to 36 s (24 atoms, 16 k-points, cell with vacuum) on 4 vCPUs (Intel Xeon), summing to 77 s.", "r²SCAN single point with band energies, 2 runs (36 atoms, cell with vacuum): 58 s (25 k-points, bands at 20 k-points) and 72 s (81 k-points, bands at 16 k-points) on 16 vCPUs (Intel Xeon).", "r²SCAN single point with band energies, 2 runs (12 atoms, bands at 1 k-point): 10 s (72 k-points) and 18 s (96 k-points) on 4 vCPUs (Intel Xeon).", "HSE06 single point with band energies (12 atoms, 72 k-points, bands at 8 k-points): 38 s on 16 vCPUs (Intel Xeon).", "HSE06 single point, 3 runs (24 atoms, cell with vacuum): from 66 s (9 k-points) to 1.7 min (16 k-points) on 16 vCPUs (Intel Xeon), summing to 4.5 min.", "Together these used 6.5 vCPU-hours.", "These runs were for 3 cuts of its faces together."]}}